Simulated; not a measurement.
{"material": "CaGe on ZnO(0001)", "family": "contacts to zinc oxide and gallium oxide", "design": {"semiconductor": "ZnO", "face": "(0001)", "contact": "CaGe"}, "name": "CaGe on ZnO(0001)", "semiconductor": "ZnO", "semiconductor_face": "(0001)", "contact": "CaGe", "contact_structure": "CrB type", "contact_space_group": "Cmcm", "spin": "none, so any magnetic order is left out", "terminating_element": null, "segregated_element": null, "method": "Periodic cells of alternating semiconductor and contact, each with two interfaces and its own orientation of the contact, which takes the strain. The learned potential PET-MAD chose each cell's endings and arrangement. Our DFT code then relaxed all but the semiconductor's middle in r²SCAN (PAW, 480 eV). A barrier joins r²SCAN's Fermi level to the bulk's HSE06 band edges through the electrostatic potential in that middle, with spin–orbit coupling in the valence edge. It is the named face's, and the interface energy is the mean of that face's and the opposite one's. The interface energy is against the bulk semiconductor and the strained contact, whose strain energy is the learned potential's, at the chemical potentials given, which are in the middle of any range that is left free, and against the pure element for any added atoms. That with no reservoir has each cell at the potentials that favour it least, of those that the two crystals allow. A relaxation has settled once its forces are under 0.12 eV/Å and the next step promises under 0.03 eV, or once they are under 0.35 eV/Å and two steps have gained under 0.03 eV.", "check_against_measurements": {"summary": "This method failed its comparison with measurements on such contacts. Against published electron barriers of 28 contacts on ZnO and β-Ga₂O₃, it was 0.57 eV off (root mean square), and 0.28 eV too low on average. The difference between two contacts was 0.75 eV off, which is worse than the 0.25 eV of predicting none, as it makes barriers vary with the metal far more than measured ones do. Compounds and interface energies are unchecked. That comparison came before the search was made to favour stoichiometric faces, and a rerun of most of its cases was still worse than predicting none. The calculated gaps of ZnO and β-Ga₂O₃ are only 2.50 and 4.19 eV, against a measured 3.35 (as quoted in Allen's thesis, University of Canterbury, 2008) and 4.88 (as quoted by Mock et al., Physical Review B 96, 245205, 2017), so hole barriers are probably too low. So these values are this method's, and aren't known to be a real contact's.", "properties": {}}, "notes": ["on this polar face the barrier is rough, as the potential's slope in the semiconductor's middle is followed in a straight line to the face", "every interface is clean and at 0 K; the search lets the outer 3 to 4 Å of each crystal mix, which for a reactive metal can take up most or all of the contact, as that may be only 11 Å thick", "the search is short and can miss the lowest arrangement, and the barriers have no image lowering or band bending", "the k-mesh is shifted to leave out the zone's centre, so states at a band's very edge aren't sampled; a negative barrier means that the Fermi level lies in the band, and its size is rough", "VASP supplied the band edges' small steps from the k-mesh to the true extrema, and the spin–orbit shift", "in choosing the cells, any more or less O than a stoichiometric face has was priced at whichever end of the semiconductor's range of chemical potentials favours it least", "the search could add or remove outer atoms, so the element that meets the contact needn't be the one that usually ends this face"], "caution": "Some of these results are doubtful; see the notes after them.", "electron_barrier_eV": -0.77, "hole_barrier_eV": 3.27, "hse06_band_gap_eV": 2.5, "interface_energy_J_per_m2": -1.62, "interface_energy_with_no_reservoir_J_per_m2": 0.26, "values_are": "means over the cells", "cells_without_a_result": 0, "barrier_standard_error_eV": 0.29, "barrier_standard_error_is": "from these cells' scatter", "chemical_potentials_against_the_elements_eV": {"Zn": -1.64, "O": -1.64, "Ca": -0.76, "Ge": -0.76}, "cells": [{"contact_face": "(001)", "contact_strains_percent": [3.4, -4.7], "area_angstrom2": 72.7, "formula": "Ca23Ge19O71Zn63", "electron_barrier_eV": -0.2, "hole_barrier_eV": 2.7, "interface_energy_J_per_m2": -1.59, "rough_electron_barrier_at_the_opposite_face_eV": -0.06, "depth_of_the_deepest_atom_whose_bonding_differs_from_the_bulks_angstrom": 5.2, "k_mesh": [6, 2, 1], "largest_force_eV_per_angstrom": 0.111, "relaxation_settled": true, "thickest_mixed_layer_angstrom": 2.5, "contact_atoms": 42, "contact_atoms_over_3.6_angstrom_from_the_semiconductors": 24, "structure_from_the_learned_potential": {"lattice_angstrom": [[0.0, 5.61, 0.0], [-12.955, 0.0, 0.0], [5.676, -0.337, 36.234]], "species": ["Ca", "Ca", "Ge", "Ge", "Ge", "Ge", "Ca", "Ca", "Ca", "Ca", "O", "O", "O", "O", "O", "O", "O", "O", "Zn", "Ca", "Zn", "Zn", "Zn", "Zn", "Zn", "Zn", "O", "O", "O", "O", "O", "O", "O", "O", "Zn", "Zn", "Zn", "Zn", "Zn", "Zn", "Zn", "Zn", "O", "O", "O", "O", "O", "O", "O", "O", "Zn", "Zn", "Zn", "Zn", "Zn", "Zn", "Zn", "Zn", "O", "O", "O", "O", "O", "O", "O", "O", "Zn", "Zn", "Zn", "Zn", "Zn", "Zn", "Zn", "Zn", "O", "O", "O", "O", "O", "O", "O", "O", "Zn", "Zn", "Zn", "Zn", "Zn", "Zn", "Zn", "Zn", "O", "O", "O", "O", "O", "O", "O", "O", "Zn", "Zn", "Zn", "Zn", "Zn", "Zn", "Zn", "Zn", "O", "O", "O", "O", "O", "O", "O", "O", "Zn", "Zn", "Zn", "Zn", "Zn", "Zn", "Zn", "Zn", "Zn", "Zn", "Zn", "Zn", "Zn", "O", "O", "O", "O", "O", "O", "Zn", "O", "Zn", "Zn", "O", "Ca", "Ca", "Ca", "O", "Ca", "O", "O", "O", "O", "O", "Ge", "Ge", "Ca", "O", "Ge", "Ca", "Ca", "Ge", "Ge", "Ge", "Ge", "Ge", "Ge", "Ca", "Ca", "Ca", "Ge", "Ge", "Ge", "Ca", "Ca", "Ca", "Ge", "Ge", "Ge", "Ca", "Ca", "Ca"], "cartesian_positions_angstrom": [[-11.12, 5.694, -14.832], [-2.169, 3.604, -14.785], [-3.169, 0.709, -14.781], [-8.178, 4.651, -14.461], [-12.244, 2.85, -14.551], [-5.069, 2.2, -14.473], [-7.792, 1.791, -13.404], [-5.03, 4.755, -12.576], [-1.365, 1.065, -12.354], [-10.183, 3.811, -12.298], [-8.362, 2.781, -11.296], [-3.211, 0.089, -11.001], [-6.382, 5.486, -10.908], [-4.691, 3.104, -10.954], [-1.574, 2.76, -10.885], [-9.812, 5.524, -10.844], [-0.082, 0.087, -10.8], [-11.343, 2.887, -10.659], [-8.086, 4.696, -10.324], [-6.475, 2.005, -10.248], [-3.278, 1.973, -10.233], [-1.664, 4.605, -10.211], [-9.784, 1.767, -10.19], [-12.911, 1.95, -10.029], [-11.509, 4.778, -10.004], [-4.705, 4.787, -9.925], [-8.075, 4.64, -8.319], [-3.261, 1.885, -8.245], [-1.64, 4.672, -8.229], [-9.684, 1.845, -8.226], [-12.957, 1.874, -8.092], [-6.474, 1.871, -8.06], [-11.352, 4.685, -8.082], [-4.844, 4.692, -8.042], [-9.674, 5.584, -7.552], [-11.297, 2.785, -7.51], [-1.648, 2.816, -7.529], [-6.528, 5.601, -7.498], [-8.11, 2.816, -7.508], [-0.045, 5.602, -7.482], [-3.193, 0.05, -7.494], [-4.845, 2.784, -7.459], [-9.705, -0.004, -5.581], [-11.325, 2.8, -5.544], [-6.492, -0.006, -5.538], [-8.11, 2.811, -5.551], [-3.229, 0.013, -5.541], [-4.852, 2.808, -5.509], [-0.007, -0.001, -5.525], [-1.624, 2.811, -5.563], [-11.327, 4.675, -4.911], [-0.0, 1.878, -4.907], [-8.107, 4.671, -4.89], [-9.717, 1.855, -4.9], [-4.859, 4.688, -4.904], [-6.487, 1.87, -4.905], [-1.622, 4.67, -4.891], [-3.229, 1.877, -4.887], [-11.336, 4.675, -2.929], [0.0, 1.87, -2.929], [-8.097, 4.675, -2.929], [-9.716, 1.87, -2.929], [-4.858, 4.675, -2.929], [-6.478, 1.87, -2.929], [-1.619, 4.675, -2.929], [-3.239, 1.87, -2.929], [-9.716, 0.0, -2.296], [-11.336, 2.805, -2.296], [-6.478, 0.0, -2.296], [-8.097, 2.805, -2.296], [-3.239, 0.0, -2.296], [-4.858, 2.805, -2.296], [0.0, 0.0, -2.296], [-1.619, 2.805, -2.296], [-9.716, 0.0, -0.316], [-11.336, 2.805, -0.316], [-6.478, 0.0, -0.316], [-8.097, 2.805, -0.316], [-3.239, 0.0, -0.316], [-4.858, 2.805, -0.316], [0.0, 0.0, -0.316], [-1.619, 2.805, -0.316], [-11.336, 4.675, 0.316], [0.0, 1.87, 0.316], [-8.097, 4.675, 0.316], [-9.716, 1.87, 0.316], [-4.858, 4.675, 0.316], [-6.478, 1.87, 0.316], [-1.619, 4.675, 0.316], [-3.239, 1.87, 0.316], [-11.336, 4.675, 2.296], [0.0, 1.87, 2.296], [-8.097, 4.675, 2.296], [-9.716, 1.87, 2.296], [-4.858, 4.675, 2.296], [-6.478, 1.87, 2.296], [-1.619, 4.675, 2.296], [-3.239, 1.87, 2.296], [-9.716, 0.0, 2.929], [-11.336, 2.805, 2.929], [-6.478, 0.0, 2.929], [-8.097, 2.805, 2.929], [-3.239, 0.0, 2.929], [-4.858, 2.805, 2.929], [0.0, 0.0, 2.929], [-1.619, 2.805, 2.929], [-9.687, 0.036, 4.974], [-11.309, 2.84, 4.942], [-6.471, -0.054, 4.933], [-8.138, 2.733, 4.898], [-3.233, 0.034, 4.976], [-4.907, 2.74, 4.967], [0.018, 0.063, 4.938], [-1.635, 2.824, 4.92], [-11.29, 4.7, 5.534], [0.034, 1.957, 5.502], [-8.154, 4.578, 5.561], [-9.73, 1.884, 5.685], [-4.834, 4.613, 5.355], [-6.579, 1.83, 5.596], [-1.562, 4.682, 5.48], [-3.248, 1.934, 5.54], [-6.553, 5.056, 7.336], [-2.959, 5.504, 7.43], [-0.369, 5.711, 7.591], [-11.556, 3.054, 8.321], [-1.672, 3.345, 7.786], [-9.858, 2.224, 7.695], [-6.498, 1.389, 7.548], [-3.196, 1.83, 7.725], [-0.17, 2.058, 7.571], [-11.59, 4.859, 7.51], [-4.659, 4.534, 7.695], [-5.055, 2.574, 8.04], [-8.906, 5.137, 9.254], [-8.483, 3.678, 8.014], [-10.387, 0.485, 8.524], [-2.073, 4.006, 9.638], [-2.484, 1.849, 10.153], [-7.298, 0.977, 9.716], [-13.296, 4.5, 10.98], [-5.432, 2.63, 10.024], [-4.202, 4.64, 10.158], [-11.483, 5.8, 10.184], [-8.141, 2.821, 10.652], [-11.602, 3.029, 10.351], [-13.624, 1.327, 11.276], [-6.203, 5.074, 11.164], [-6.584, 3.314, 11.334], [-11.812, 1.515, 11.341], [-9.824, 4.284, 11.074], [-3.463, 0.994, 12.036], [-3.862, 2.801, 12.575], [-1.278, 1.172, 13.424], [-4.982, 5.416, 13.276], [-6.249, 2.418, 13.594], [-10.984, 0.417, 13.421], [-2.002, 3.918, 13.822], [-7.044, 3.906, 15.445], [-2.772, 5.467, 15.694], [-11.509, 1.793, 15.496], [-8.467, 0.947, 15.093], [-3.965, 2.647, 15.717], [-12.686, 4.454, 15.532], [-6.489, 2.329, 17.381], [-2.129, 4.129, 17.738], [-10.842, 5.95, 17.446], [-5.214, 5.249, 17.526], [-0.859, 1.423, 17.677], [-9.492, 3.355, 17.401], [-7.106, 3.714, 19.438], [-2.879, 5.592, 19.656], [-11.191, 1.874, 19.462], [-8.283, 0.833, 19.414], [-4.103, 2.703, 19.722], [-12.841, 4.56, 20.064]]}, "structure_relaxed_in_r2scan": {"lattice_angstrom": [[0.0, 5.61, 0.0], [-12.955, 0.0, 0.0], [5.689, -0.101, 36.143]], "species": ["Ca", "Ca", "Ge", "Ge", "Ge", "Ge", "Ca", "Ca", "Ca", "Ca", "O", "O", "O", "O", "O", "O", "O", "O", "Zn", "Ca", "Zn", "Zn", "Zn", "Zn", "Zn", "Zn", "O", "O", "O", "O", "O", "O", "O", "O", "Zn", "Zn", "Zn", "Zn", "Zn", "Zn", "Zn", "Zn", "O", "O", "O", "O", "O", "O", "O", "O", "Zn", "Zn", "Zn", "Zn", "Zn", "Zn", "Zn", "Zn", "O", "O", "O", "O", "O", "O", "O", "O", "Zn", "Zn", "Zn", "Zn", "Zn", "Zn", "Zn", "Zn", "O", "O", "O", "O", "O", "O", "O", "O", "Zn", "Zn", "Zn", "Zn", "Zn", "Zn", "Zn", "Zn", "O", "O", "O", "O", "O", "O", "O", "O", "Zn", "Zn", "Zn", "Zn", "Zn", "Zn", "Zn", "Zn", "O", "O", "O", "O", "O", "O", "O", "O", "Zn", "Zn", "Zn", "Zn", "Zn", "Zn", "Zn", "Zn", "Zn", "Zn", "Zn", "Zn", "Zn", "O", "O", "O", "O", "O", "O", "Zn", "O", "Zn", "Zn", "O", "Ca", "Ca", "Ca", "O", "Ca", "O", "O", "O", "O", "O", "Ge", "Ge", "Ca", "O", "Ge", "Ca", "Ca", "Ge", "Ge", "Ge", "Ge", "Ge", "Ge", "Ca", "Ca", "Ca", "Ge", "Ge", "Ge", "Ca", "Ca", "Ca", "Ge", "Ge", "Ge", "Ca", "Ca", "Ca"], "cartesian_positions_angstrom": [[-11.143, 5.7, -14.898], [-2.229, 3.575, -14.827], [-3.155, 0.69, -14.733], [-8.271, 4.69, -14.416], [-12.256, 2.852, -14.523], [-5.109, 2.174, -14.456], [-7.846, 1.832, -13.485], [-5.021, 4.758, -12.599], [-1.311, 1.122, -12.373], [-10.217, 3.843, -12.295], [-8.38, 2.783, -11.277], [-3.213, 0.078, -10.952], [-6.374, 5.434, -10.866], [-4.682, 3.08, -10.936], [-1.564, 2.756, -10.825], [-9.821, 5.509, -10.755], [-0.085, 0.093, -10.763], [-11.344, 2.889, -10.614], [-8.091, 4.667, -10.337], [-6.478, 1.97, -10.31], [-3.271, 1.954, -10.233], [-1.666, 4.614, -10.216], [-9.781, 1.77, -10.194], [-12.907, 1.942, -10.0], [-11.517, 4.77, -9.972], [-4.708, 4.754, -9.925], [-8.075, 4.638, -8.294], [-3.259, 1.883, -8.217], [-1.641, 4.675, -8.205], [-9.681, 1.849, -8.202], [-12.958, 1.875, -8.052], [-6.474, 1.874, -8.086], [-11.36, 4.686, -8.039], [-4.84, 4.691, -8.028], [-9.67, 5.585, -7.564], [-11.29, 2.784, -7.508], [-1.652, 2.821, -7.529], [-6.525, 5.607, -7.518], [-8.1, 2.815, -7.514], [-0.052, 5.603, -7.47], [-3.195, 0.049, -7.494], [-4.853, 2.783, -7.47], [-9.7, -0.007, -5.574], [-11.321, 2.797, -5.529], [-6.491, -0.008, -5.541], [-8.103, 2.807, -5.544], [-3.231, 0.01, -5.53], [-4.855, 2.803, -5.508], [-0.009, -0.004, -5.504], [-1.627, 2.809, -5.55], [-11.323, 4.675, -4.917], [0.0, 1.879, -4.91], [-8.103, 4.669, -4.896], [-9.711, 1.852, -4.904], [-4.86, 4.684, -4.91], [-6.485, 1.864, -4.909], [-1.624, 4.668, -4.891], [-3.231, 1.875, -4.89], [-11.336, 4.675, -2.929], [0.0, 1.87, -2.929], [-8.097, 4.675, -2.929], [-9.716, 1.87, -2.929], [-4.858, 4.675, -2.929], [-6.478, 1.87, -2.929], [-1.619, 4.675, -2.929], [-3.239, 1.87, -2.929], [-9.716, 0.0, -2.296], [-11.336, 2.805, -2.296], [-6.478, 0.0, -2.296], [-8.097, 2.805, -2.296], [-3.239, 0.0, -2.296], [-4.858, 2.805, -2.296], [0.0, 0.0, -2.296], [-1.619, 2.805, -2.296], [-9.716, 0.0, -0.316], [-11.336, 2.805, -0.316], [-6.478, 0.0, -0.316], [-8.097, 2.805, -0.316], [-3.239, 0.0, -0.316], [-4.858, 2.805, -0.316], [0.0, 0.0, -0.316], [-1.619, 2.805, -0.316], [-11.336, 4.675, 0.316], [0.0, 1.87, 0.316], [-8.097, 4.675, 0.316], [-9.716, 1.87, 0.316], [-4.858, 4.675, 0.316], [-6.478, 1.87, 0.316], [-1.619, 4.675, 0.316], [-3.239, 1.87, 0.316], [-11.336, 4.675, 2.296], [0.0, 1.87, 2.296], [-8.097, 4.675, 2.296], [-9.716, 1.87, 2.296], [-4.858, 4.675, 2.296], [-6.478, 1.87, 2.296], [-1.619, 4.675, 2.296], [-3.239, 1.87, 2.296], [-9.716, 0.0, 2.929], [-11.336, 2.805, 2.929], [-6.478, 0.0, 2.929], [-8.097, 2.805, 2.929], [-3.239, 0.0, 2.929], [-4.858, 2.805, 2.929], [0.0, 0.0, 2.929], [-1.619, 2.805, 2.929], [-9.711, 0.058, 4.95], [-11.311, 2.877, 4.922], [-6.448, -0.13, 4.935], [-8.125, 2.736, 4.888], [-3.237, -0.019, 4.864], [-4.87, 2.693, 4.942], [-0.048, 0.037, 4.896], [-1.626, 2.741, 4.875], [-11.387, 4.753, 5.568], [0.042, 1.897, 5.558], [-8.207, 4.581, 5.531], [-9.749, 1.926, 5.672], [-4.705, 4.562, 5.533], [-6.544, 1.789, 5.523], [-1.627, 4.62, 5.604], [-3.214, 1.801, 5.559], [-6.636, 5.037, 7.261], [-2.049, 5.634, 7.787], [0.052, 6.241, 8.499], [-11.436, 3.399, 8.267], [-1.716, 3.263, 7.653], [-9.778, 2.431, 7.653], [-6.512, 1.366, 7.477], [-3.185, 1.702, 7.671], [0.065, 2.384, 7.49], [-11.424, 5.176, 7.484], [-4.842, 4.376, 7.546], [-5.003, 2.453, 7.9], [-8.913, 5.344, 9.368], [-8.44, 3.778, 8.246], [-10.206, 0.729, 8.463], [-2.197, 3.915, 9.519], [-2.513, 1.865, 10.136], [-7.22, 1.078, 9.654], [-13.392, 4.408, 10.871], [-5.358, 2.61, 9.959], [-4.261, 4.636, 9.729], [-11.598, 6.073, 10.087], [-8.033, 3.05, 10.368], [-11.414, 3.249, 10.298], [-13.56, 2.072, 11.346], [-6.092, 5.181, 10.983], [-6.487, 3.433, 11.206], [-11.777, 1.761, 11.307], [-9.748, 4.433, 11.16], [-3.317, 1.341, 12.188], [-3.824, 3.121, 12.49], [-1.254, 1.451, 13.396], [-4.934, 5.662, 13.084], [-6.266, 2.631, 13.516], [-10.944, 0.641, 13.346], [-2.006, 4.203, 13.794], [-7.086, 4.099, 15.371], [-2.761, 5.694, 15.665], [-11.505, 1.967, 15.461], [-8.456, 1.142, 15.066], [-3.964, 2.859, 15.611], [-12.659, 4.63, 15.425], [-6.498, 2.52, 17.303], [-2.159, 4.345, 17.675], [-10.855, 6.096, 17.409], [-5.222, 5.435, 17.42], [-0.874, 1.621, 17.581], [-9.531, 3.513, 17.336], [-7.107, 3.896, 19.355], [-2.92, 5.819, 19.555], [-11.191, 2.038, 19.407], [-8.298, 1.0, 19.342], [-4.096, 2.936, 19.612], [-12.865, 4.783, 20.06]]}}, {"contact_face": "(001)", "contact_strains_percent": [4.0, -5.3], "area_angstrom2": 72.7, "formula": "Ca24Ge21O73Zn63", "electron_barrier_eV": -1.08, "hole_barrier_eV": 3.58, "interface_energy_J_per_m2": -1.91, "rough_electron_barrier_at_the_opposite_face_eV": -0.11, "depth_of_the_deepest_atom_whose_bonding_differs_from_the_bulks_angstrom": 5.7, "k_mesh": [4, 4, 1], "largest_force_eV_per_angstrom": 0.095, "relaxation_settled": true, "thickest_mixed_layer_angstrom": 3.8, "contact_atoms": 45, "contact_atoms_over_3.6_angstrom_from_the_semiconductors": 23, "structure_from_the_learned_potential": {"lattice_angstrom": [[-1.619, 8.415, 0.0], [-8.097, -2.805, 0.0], [0.802, 0.181, 37.612]], "species": ["Ge", "Ge", "Ge", "Ge", "O", "Ca", "Ca", "Ca", "Ca", "Ca", "O", "O", "O", "O", "O", "O", "O", "O", "Zn", "Zn", "Ca", "Zn", "Zn", "Zn", "Zn", "Zn", "O", "O", "O", "O", "O", "O", "O", "O", "Zn", "Zn", "Zn", "Zn", "Zn", "Zn", "Zn", "Zn", "O", "O", "O", "O", "O", "O", "O", "O", "Zn", "Zn", "Zn", "Zn", "Zn", "Zn", "Zn", "Zn", "O", "O", "O", "O", "O", "O", "O", "O", "Zn", "Zn", "Zn", "Zn", "Zn", "Zn", "Zn", "Zn", "O", "O", "O", "O", "O", "O", "O", "O", "Zn", "Zn", "Zn", "Zn", "Zn", "Zn", "Zn", "Zn", "O", "O", "O", "O", "O", "O", "O", "O", "Zn", "Zn", "Zn", "Zn", "Zn", "Zn", "Zn", "Zn", "O", "O", "O", "O", "O", "O", "O", "O", "Zn", "Zn", "Zn", "Zn", "Zn", "Zn", "Zn", "Zn", "Zn", "Zn", "Zn", "Zn", "O", "Zn", "O", "O", "O", "O", "O", "O", "Zn", "O", "Zn", "Zn", "Ca", "Ca", "Ca", "O", "O", "O", "O", "O", "O", "Ge", "O", "Ca", "Ge", "O", "Ca", "Ca", "Ge", "Ge", "Ge", "Ge", "Ge", "Ge", "Ca", "Ca", "Ca", "Ca", "Ca", "Ca", "Ge", "Ge", "Ge", "Ge", "Ge", "Ge", "Ca", "Ca", "Ca", "Ca", "Ca", "Ca", "Ge", "Ge", "Ge"], "cartesian_positions_angstrom": [[-2.137, 7.097, -15.279], [-6.575, -0.101, -15.025], [-5.861, 6.883, -14.342], [-1.963, 1.892, -14.081], [-7.079, 5.442, -14.014], [-7.034, -1.968, -12.803], [-5.613, 4.297, -12.849], [-8.497, 1.018, -12.53], [-3.443, 7.456, -12.588], [-4.642, 0.909, -12.584], [-6.494, -0.113, -11.185], [-4.884, 2.769, -11.106], [-0.211, 0.041, -11.025], [-8.091, 2.558, -10.998], [-6.371, 5.517, -11.021], [-3.281, 0.046, -10.93], [-3.27, 5.796, -10.843], [-1.589, 2.934, -10.78], [-4.828, -1.064, -10.273], [-3.183, 1.968, -10.231], [-8.162, 4.559, -10.125], [-6.459, 1.78, -10.227], [-8.177, -0.945, -10.156], [-4.766, 4.71, -10.129], [-1.738, 4.771, -10.107], [-3.33, 7.601, -9.922], [-4.861, -0.962, -8.305], [-3.244, 1.884, -8.265], [-6.468, 1.849, -8.282], [-8.09, -0.955, -8.221], [-4.846, 4.671, -8.204], [-1.622, 4.713, -8.165], [-3.25, 7.515, -8.044], [-8.093, 4.664, -7.965], [-6.461, -0.019, -7.562], [-4.863, 2.788, -7.545], [-1.626, 2.811, -7.55], [-6.452, 5.624, -7.484], [-3.315, 0.043, -7.518], [-8.065, 2.757, -7.461], [-3.243, 5.604, -7.461], [-8.082, -2.776, -7.41], [-6.474, -0.002, -5.607], [-8.082, 2.781, -5.52], [-3.264, 0.015, -5.571], [-4.858, 2.801, -5.592], [-6.462, 5.621, -5.538], [-0.008, 0.015, -5.479], [-1.622, 2.807, -5.59], [-3.244, 5.61, -5.524], [-8.098, -0.906, -4.89], [-1.62, 4.667, -4.888], [-4.869, -0.93, -4.887], [-6.457, 1.853, -4.89], [-8.088, 4.667, -4.896], [-3.266, 7.489, -4.89], [-3.236, 1.881, -4.896], [-4.861, 4.66, -4.887], [-8.097, -0.935, -2.929], [-1.619, 4.675, -2.929], [-4.858, -0.935, -2.929], [-6.478, 1.87, -2.929], [-8.097, 4.675, -2.929], [-3.239, 7.48, -2.929], [-3.239, 1.87, -2.929], [-4.858, 4.675, -2.929], [-6.478, 0.0, -2.296], [-8.097, 2.805, -2.296], [-3.239, 0.0, -2.296], [-4.858, 2.805, -2.296], [-6.478, 5.61, -2.296], [0.0, 0.0, -2.296], [-1.619, 2.805, -2.296], [-3.239, 5.61, -2.296], [-6.478, 0.0, -0.316], [-8.097, 2.805, -0.316], [-3.239, 0.0, -0.316], [-4.858, 2.805, -0.316], [-6.478, 5.61, -0.316], [0.0, 0.0, -0.316], [-1.619, 2.805, -0.316], [-3.239, 5.61, -0.316], [-8.097, -0.935, 0.316], [-1.619, 4.675, 0.316], [-4.858, -0.935, 0.316], [-6.478, 1.87, 0.316], [-8.097, 4.675, 0.316], [-3.239, 7.48, 0.316], [-3.239, 1.87, 0.316], [-4.858, 4.675, 0.316], [-8.097, -0.935, 2.296], [-1.619, 4.675, 2.296], [-4.858, -0.935, 2.296], [-6.478, 1.87, 2.296], [-8.097, 4.675, 2.296], [-3.239, 7.48, 2.296], [-3.239, 1.87, 2.296], [-4.858, 4.675, 2.296], [-6.478, 0.0, 2.929], [-8.097, 2.805, 2.929], [-3.239, 0.0, 2.929], [-4.858, 2.805, 2.929], [-6.478, 5.61, 2.929], [0.0, 0.0, 2.929], [-1.619, 2.805, 2.929], [-3.239, 5.61, 2.929], [-6.494, 0.012, 4.954], [-7.968, 2.785, 4.865], [-3.291, 0.054, 4.929], [-4.839, 2.722, 4.967], [-6.467, 5.632, 4.982], [-0.042, -0.012, 5.059], [-1.674, 2.859, 4.931], [-3.237, 5.601, 4.86], [-8.158, -0.808, 5.506], [-1.546, 4.754, 5.657], [-4.876, -0.875, 5.568], [-6.438, 1.842, 5.665], [-8.067, 4.615, 5.385], [-3.416, 7.415, 5.463], [-3.2, 1.876, 5.703], [-4.818, 4.6, 5.372], [-4.772, 2.913, 8.162], [-6.403, 5.518, 7.654], [-2.898, 5.398, 7.612], [-0.118, -0.171, 7.237], [-4.735, 4.668, 7.394], [-8.406, 2.478, 7.756], [-8.114, 4.61, 7.727], [-8.129, -1.062, 7.526], [-6.471, 1.816, 7.832], [-3.39, 7.355, 7.562], [-3.273, 1.723, 7.729], [-4.911, -0.988, 7.591], [-6.566, -0.141, 8.211], [-1.74, 4.304, 8.821], [-1.607, 2.386, 8.605], [-3.29, -0.171, 8.489], [-7.12, -2.907, 9.84], [-5.33, 1.338, 10.509], [-2.494, 4.685, 10.791], [-1.053, 1.519, 10.326], [-6.558, -0.575, 10.316], [-4.562, 3.463, 10.187], [-3.689, -0.128, 10.41], [-9.879, 4.01, 10.866], [-8.46, 1.332, 11.475], [-8.049, -0.367, 11.454], [-6.952, 4.87, 11.115], [-1.759, -0.276, 11.598], [-5.403, 4.124, 11.657], [-4.465, 5.719, 11.951], [-4.854, -1.452, 11.818], [-8.334, 3.369, 12.388], [-5.364, 2.348, 13.336], [-7.529, -1.697, 13.422], [-3.382, 5.798, 13.613], [-6.835, 3.12, 15.29], [-3.189, -1.7, 15.302], [-0.848, 2.074, 15.32], [-9.732, 4.674, 15.37], [-5.914, 0.067, 15.205], [-3.607, 3.554, 15.376], [-2.642, 0.577, 17.36], [-8.572, 1.528, 17.314], [-6.444, 5.279, 17.392], [-5.471, 2.218, 17.309], [-3.344, 5.948, 17.321], [-7.574, -1.495, 17.335], [-6.898, 2.972, 19.351], [-3.124, -1.62, 19.403], [-0.919, 2.124, 19.353], [-9.726, 4.67, 19.354], [-5.918, 0.017, 19.42], [-3.811, 3.766, 19.435], [-2.728, 0.733, 21.364], [-8.662, 1.578, 21.49], [-6.631, 5.174, 21.457], [-5.442, 2.334, 21.578], [-3.432, 6.04, 21.603], [-7.765, -1.444, 21.586]]}, "structure_relaxed_in_r2scan": {"lattice_angstrom": [[-1.619, 8.415, 0.0], [-8.097, -2.805, 0.0], [0.866, -0.088, 37.559]], "species": ["Ge", "Ge", "Ge", "Ge", "O", "Ca", "Ca", "Ca", "Ca", "Ca", "O", "O", "O", "O", "O", "O", "O", "O", "Zn", "Zn", "Ca", "Zn", "Zn", "Zn", "Zn", "Zn", "O", "O", "O", "O", "O", "O", "O", "O", "Zn", "Zn", "Zn", "Zn", "Zn", "Zn", "Zn", "Zn", "O", "O", "O", "O", "O", "O", "O", "O", "Zn", "Zn", "Zn", "Zn", "Zn", "Zn", "Zn", "Zn", "O", "O", "O", "O", "O", "O", "O", "O", "Zn", "Zn", "Zn", "Zn", "Zn", "Zn", "Zn", "Zn", "O", "O", "O", "O", "O", "O", "O", "O", "Zn", "Zn", "Zn", "Zn", "Zn", "Zn", "Zn", "Zn", "O", "O", "O", "O", "O", "O", "O", "O", "Zn", "Zn", "Zn", "Zn", "Zn", "Zn", "Zn", "Zn", "O", "O", "O", "O", "O", "O", "O", "O", "Zn", "Zn", "Zn", "Zn", "Zn", "Zn", "Zn", "Zn", "Zn", "Zn", "Zn", "Zn", "O", "Zn", "O", "O", "O", "O", "O", "O", "Zn", "O", "Zn", "Zn", "Ca", "Ca", "Ca", "O", "O", "O", "O", "O", "O", "Ge", "O", "Ca", "Ge", "O", "Ca", "Ca", "Ge", "Ge", "Ge", "Ge", "Ge", "Ge", "Ca", "Ca", "Ca", "Ca", "Ca", "Ca", "Ge", "Ge", "Ge", "Ge", "Ge", "Ge", "Ca", "Ca", "Ca", "Ca", "Ca", "Ca", "Ge", "Ge", "Ge"], "cartesian_positions_angstrom": [[-2.043, 7.64, -15.333], [-6.658, -0.052, -15.098], [-5.406, 7.016, -14.262], [-2.69, 2.645, -14.273], [-6.463, 5.465, -13.931], [-6.374, -2.129, -12.597], [-4.649, 4.648, -12.783], [-8.499, 0.868, -12.576], [-3.354, 8.548, -12.768], [-4.86, 1.038, -12.599], [-6.445, -0.132, -11.176], [-4.945, 2.764, -11.032], [-0.124, 0.016, -11.137], [-8.181, 2.388, -10.999], [-6.474, 5.555, -10.955], [-3.287, 0.068, -10.994], [-3.408, 5.512, -10.883], [-1.584, 2.732, -10.85], [-4.784, -1.026, -10.213], [-3.247, 1.928, -10.204], [-8.22, 4.392, -10.144], [-6.524, 1.728, -10.199], [-8.13, -1.038, -10.158], [-4.971, 4.598, -10.027], [-1.809, 4.579, -10.162], [-3.375, 7.361, -10.186], [-4.855, -0.968, -8.265], [-3.257, 1.862, -8.245], [-6.494, 1.828, -8.256], [-8.086, -0.984, -8.227], [-4.898, 4.637, -8.121], [-1.645, 4.669, -8.206], [-3.246, 7.46, -8.255], [-8.118, 4.624, -7.983], [-6.469, -0.042, -7.548], [-4.878, 2.743, -7.512], [-1.625, 2.78, -7.559], [-6.508, 5.612, -7.462], [-3.251, -0.005, -7.56], [-8.106, 2.722, -7.456], [-3.257, 5.595, -7.511], [-8.132, -2.83, -7.467], [-6.482, -0.018, -5.587], [-8.103, 2.767, -5.511], [-3.25, -0.008, -5.595], [-4.866, 2.781, -5.556], [-6.482, 5.61, -5.51], [-0.029, -0.006, -5.519], [-1.626, 2.79, -5.59], [-3.25, 5.602, -5.555], [-8.105, -0.933, -4.902], [-1.642, 4.649, -4.898], [-4.862, -0.931, -4.898], [-6.475, 1.84, -4.892], [-8.112, 4.658, -4.906], [-3.268, 7.468, -4.895], [-3.237, 1.855, -4.908], [-4.866, 4.654, -4.901], [-8.097, -0.935, -2.929], [-1.619, 4.675, -2.929], [-4.858, -0.935, -2.929], [-6.478, 1.87, -2.929], [-8.097, 4.675, -2.929], [-3.239, 7.48, -2.929], [-3.239, 1.87, -2.929], [-4.858, 4.675, -2.929], [-6.478, 0.0, -2.296], [-8.097, 2.805, -2.296], [-3.239, 0.0, -2.296], [-4.858, 2.805, -2.296], [-6.478, 5.61, -2.296], [0.0, 0.0, -2.296], [-1.619, 2.805, -2.296], [-3.239, 5.61, -2.296], [-6.478, 0.0, -0.316], [-8.097, 2.805, -0.316], [-3.239, 0.0, -0.316], [-4.858, 2.805, -0.316], [-6.478, 5.61, -0.316], [0.0, 0.0, -0.316], [-1.619, 2.805, -0.316], [-3.239, 5.61, -0.316], [-8.097, -0.935, 0.316], [-1.619, 4.675, 0.316], [-4.858, -0.935, 0.316], [-6.478, 1.87, 0.316], [-8.097, 4.675, 0.316], [-3.239, 7.48, 0.316], [-3.239, 1.87, 0.316], [-4.858, 4.675, 0.316], [-8.097, -0.935, 2.296], [-1.619, 4.675, 2.296], [-4.858, -0.935, 2.296], [-6.478, 1.87, 2.296], [-8.097, 4.675, 2.296], [-3.239, 7.48, 2.296], [-3.239, 1.87, 2.296], [-4.858, 4.675, 2.296], [-6.478, 0.0, 2.929], [-8.097, 2.805, 2.929], [-3.239, 0.0, 2.929], [-4.858, 2.805, 2.929], [-6.478, 5.61, 2.929], [0.0, 0.0, 2.929], [-1.619, 2.805, 2.929], [-3.239, 5.61, 2.929], [-6.497, 0.021, 4.95], [-7.968, 2.779, 4.874], [-3.29, 0.055, 4.924], [-4.84, 2.711, 4.967], [-6.473, 5.628, 4.998], [-0.045, -0.016, 5.08], [-1.679, 2.858, 4.936], [-3.228, 5.588, 4.868], [-8.152, -0.81, 5.508], [-1.539, 4.73, 5.621], [-4.881, -0.862, 5.57], [-6.433, 1.842, 5.694], [-8.079, 4.609, 5.388], [-3.423, 7.408, 5.466], [-3.203, 1.87, 5.721], [-4.818, 4.59, 5.372], [-4.764, 2.927, 8.201], [-6.41, 5.522, 7.612], [-2.917, 5.422, 7.607], [-0.117, -0.142, 7.269], [-4.744, 4.664, 7.393], [-8.378, 2.493, 7.789], [-8.116, 4.606, 7.746], [-8.124, -1.039, 7.522], [-6.461, 1.82, 7.882], [-3.39, 7.36, 7.555], [-3.277, 1.721, 7.74], [-4.915, -0.991, 7.591], [-6.562, -0.141, 8.243], [-1.754, 4.316, 8.752], [-1.607, 2.386, 8.602], [-3.301, -0.175, 8.506], [-7.04, -2.922, 9.886], [-5.329, 1.33, 10.532], [-2.486, 4.694, 10.761], [-1.046, 1.515, 10.308], [-6.539, -0.592, 10.32], [-4.552, 3.458, 10.203], [-3.681, -0.138, 10.421], [-9.844, 3.997, 10.826], [-8.451, 1.336, 11.379], [-8.046, -0.363, 11.428], [-6.916, 4.849, 11.196], [-1.729, -0.295, 11.574], [-5.351, 4.106, 11.712], [-4.419, 5.71, 11.952], [-4.804, -1.464, 11.864], [-8.336, 3.341, 12.4], [-5.38, 2.318, 13.344], [-7.52, -1.628, 13.418], [-3.286, 5.817, 13.612], [-6.848, 3.081, 15.284], [-3.146, -1.675, 15.312], [-0.848, 2.121, 15.307], [-9.738, 4.733, 15.344], [-5.884, 0.058, 15.233], [-3.655, 3.585, 15.377], [-2.645, 0.609, 17.342], [-8.578, 1.552, 17.308], [-6.41, 5.266, 17.376], [-5.504, 2.225, 17.307], [-3.353, 5.963, 17.297], [-7.604, -1.442, 17.333], [-6.878, 3.024, 19.322], [-3.102, -1.62, 19.319], [-0.964, 2.161, 19.365], [-9.682, 4.751, 19.294], [-5.973, -0.006, 19.424], [-3.797, 3.764, 19.491], [-2.911, 0.676, 21.247], [-8.682, 1.805, 21.459], [-6.368, 5.186, 21.559], [-5.555, 2.263, 21.5], [-3.24, 6.154, 21.377], [-8.061, -1.232, 21.814]]}}, {"contact_face": "(111)", "contact_strains_percent": [-0.5, -5.9], "area_angstrom2": 63.6, "formula": "Ca20Ge16O63Zn56", "electron_barrier_eV": -1.05, "hole_barrier_eV": 3.55, "interface_energy_J_per_m2": -1.37, "rough_electron_barrier_at_the_opposite_face_eV": -0.07, "depth_of_the_deepest_atom_whose_bonding_differs_from_the_bulks_angstrom": 5.1, "k_mesh": [6, 2, 1], "largest_force_eV_per_angstrom": 0.061, "relaxation_settled": true, "thickest_mixed_layer_angstrom": 2.3, "contact_atoms": 36, "contact_atoms_over_3.6_angstrom_from_the_semiconductors": 21, "structure_from_the_learned_potential": {"lattice_angstrom": [[0.0, 5.61, 0.0], [-11.336, -2.805, 0.0], [2.65, -1.679, 36.828]], "species": ["Ge", "Ge", "Ca", "Ca", "Ge", "Ge", "O", "Ca", "Ca", "Ca", "Ca", "O", "O", "O", "O", "O", "O", "O", "Zn", "Zn", "Zn", "Zn", "Zn", "Zn", "Zn", "O", "O", "O", "O", "O", "O", "O", "Zn", "Zn", "Zn", "Zn", "Zn", "Zn", "Zn", "O", "O", "O", "O", "O", "O", "O", "Zn", "Zn", "Zn", "Zn", "Zn", "Zn", "Zn", "O", "O", "O", "O", "O", "O", "O", "Zn", "Zn", "Zn", "Zn", "Zn", "Zn", "Zn", "O", "O", "O", "O", "O", "O", "O", "Zn", "Zn", "Zn", "Zn", "Zn", "Zn", "Zn", "O", "O", "O", "O", "O", "O", "O", "Zn", "Zn", "Zn", "Zn", "Zn", "Zn", "Zn", "O", "O", "O", "O", "O", "O", "O", "Zn", "Zn", "Zn", "Zn", "Zn", "Zn", "Zn", "Zn", "Zn", "Zn", "Zn", "O", "O", "O", "O", "O", "O", "Zn", "O", "Zn", "Zn", "Ca", "O", "Ca", "O", "O", "Ca", "O", "Ge", "Ca", "Ge", "O", "O", "Ca", "Ge", "Ca", "Ca", "Ca", "Ge", "Ge", "Ge", "Ge", "Ge", "Ca", "Ca", "Ca", "Ca", "Ge", "Ge", "Ge", "Ge", "Ca", "Ca"], "cartesian_positions_angstrom": [[-11.036, -0.585, -17.429], [-5.289, 3.955, -16.659], [-7.959, -0.408, -16.045], [-2.138, 3.913, -15.47], [-5.738, 4.049, -14.25], [-10.768, -0.638, -14.905], [-1.755, 4.478, -13.408], [-1.568, 0.866, -12.63], [-6.718, 1.629, -12.581], [-11.162, 0.984, -12.478], [-3.521, 3.789, -12.313], [-1.632, 2.701, -11.02], [-0.052, 5.561, -10.984], [-3.202, -0.049, -10.895], [-7.981, 2.788, -10.906], [-6.493, 0.191, -10.796], [-4.859, 2.83, -10.746], [-9.785, 0.068, -10.882], [-8.105, -0.903, -10.348], [-5.015, -0.845, -10.082], [-9.576, 1.927, -10.163], [-3.294, 1.771, -10.086], [-11.261, -1.022, -10.14], [-1.606, 4.586, -10.088], [-6.462, 1.983, -9.875], [-8.102, -0.924, -8.302], [-4.867, -0.919, -8.15], [-3.224, 1.853, -8.161], [-9.71, 1.894, -8.223], [-11.332, -0.959, -8.213], [-1.614, 4.645, -8.176], [-6.476, 1.895, -7.989], [-9.694, 0.007, -7.573], [-3.235, -0.02, -7.487], [0.01, 5.593, -7.508], [-1.595, 2.771, -7.496], [-6.53, -0.027, -7.492], [-8.136, 2.875, -7.494], [-4.813, 2.828, -7.455], [-9.719, 0.005, -5.604], [-6.491, -0.002, -5.538], [-8.114, 2.82, -5.542], [-3.232, -0.003, -5.542], [-4.846, 2.813, -5.512], [0.001, -0.001, -5.56], [-1.608, 2.799, -5.55], [0.017, 1.868, -4.9], [-8.115, -0.924, -4.887], [-9.719, 1.859, -4.898], [-4.866, -0.922, -4.886], [-6.486, 1.877, -4.904], [-1.615, 4.669, -4.893], [-3.228, 1.866, -4.886], [0.0, 1.87, -2.929], [-8.097, -0.935, -2.929], [-9.716, 1.87, -2.929], [-4.858, -0.935, -2.929], [-6.478, 1.87, -2.929], [-1.619, 4.675, -2.929], [-3.239, 1.87, -2.929], [-9.716, 0.0, -2.296], [-6.478, 0.0, -2.296], [-8.097, 2.805, -2.296], [-3.239, 0.0, -2.296], [-4.858, 2.805, -2.296], [0.0, 0.0, -2.296], [-1.619, 2.805, -2.296], [-9.716, 0.0, -0.316], [-6.478, 0.0, -0.316], [-8.097, 2.805, -0.316], [-3.239, 0.0, -0.316], [-4.858, 2.805, -0.316], [0.0, 0.0, -0.316], [-1.619, 2.805, -0.316], [0.0, 1.87, 0.316], [-8.097, -0.935, 0.316], [-9.716, 1.87, 0.316], [-4.858, -0.935, 0.316], [-6.478, 1.87, 0.316], [-1.619, 4.675, 0.316], [-3.239, 1.87, 0.316], [0.0, 1.87, 2.296], [-8.097, -0.935, 2.296], [-9.716, 1.87, 2.296], [-4.858, -0.935, 2.296], [-6.478, 1.87, 2.296], [-1.619, 4.675, 2.296], [-3.239, 1.87, 2.296], [-9.716, 0.0, 2.929], [-6.478, 0.0, 2.929], [-8.097, 2.805, 2.929], [-3.239, 0.0, 2.929], [-4.858, 2.805, 2.929], [0.0, 0.0, 2.929], [-1.619, 2.805, 2.929], [-9.68, -0.032, 5.034], [-6.397, 0.054, 4.912], [-8.114, 2.887, 4.826], [-3.286, -0.033, 4.971], [-4.853, 2.837, 4.907], [-0.07, -0.043, 5.051], [-1.665, 2.77, 4.966], [-0.035, 1.879, 5.422], [-7.908, -0.937, 5.526], [-9.646, 1.909, 5.34], [-4.907, -0.969, 5.682], [-6.44, 1.902, 5.681], [-1.749, 4.61, 5.546], [-3.335, 1.83, 5.547], [-9.549, 0.026, 7.404], [-3.357, -0.004, 8.303], [-11.314, 2.698, 7.49], [-7.689, 2.597, 7.574], [-3.301, 1.794, 7.545], [-9.59, 1.912, 7.449], [-7.998, -1.024, 7.653], [-4.907, -1.005, 7.726], [-11.211, -0.974, 7.67], [-1.629, 4.59, 7.853], [-1.657, 2.599, 8.115], [-6.523, 1.801, 8.909], [-6.498, -0.146, 8.586], [-4.848, 2.726, 8.394], [-10.45, -1.143, 10.083], [-1.348, 2.356, 10.13], [-1.231, 4.608, 10.312], [-6.429, -0.459, 10.628], [-4.226, 2.743, 10.369], [-6.469, 1.861, 11.067], [-10.71, -3.035, 10.964], [-2.842, 1.828, 11.155], [-4.516, -1.031, 11.596], [-7.808, -0.886, 11.841], [-3.115, 0.201, 10.279], [-8.077, 0.854, 12.432], [-9.631, 2.483, 12.849], [-6.45, 3.393, 13.714], [-3.675, 1.845, 14.251], [-1.331, 3.87, 14.55], [-7.272, 0.624, 14.539], [-9.934, -0.538, 15.501], [-4.49, -0.843, 14.579], [-0.684, 0.966, 14.948], [-9.296, -0.316, 18.045], [-3.626, 3.712, 16.751], [-6.657, 3.808, 16.804], [-0.981, 2.382, 17.775], [-9.994, 2.316, 16.906], [-4.288, 0.869, 17.905], [-7.268, 1.083, 17.601], [-1.617, -0.385, 17.201], [-4.485, 0.763, 21.124], [1.168, 5.023, 20.676], [-1.852, 5.091, 20.542], [-7.545, 0.626, 20.574]]}, "structure_relaxed_in_r2scan": {"lattice_angstrom": [[0.0, 5.61, 0.0], [-11.336, -2.805, 0.0], [2.8, -1.768, 36.803]], "species": ["Ge", "Ge", "Ca", "Ca", "Ge", "Ge", "O", "Ca", "Ca", "Ca", "Ca", "O", "O", "O", "O", "O", "O", "O", "Zn", "Zn", "Zn", "Zn", "Zn", "Zn", "Zn", "O", "O", "O", "O", "O", "O", "O", "Zn", "Zn", "Zn", "Zn", "Zn", "Zn", "Zn", "O", "O", "O", "O", "O", "O", "O", "Zn", "Zn", "Zn", "Zn", "Zn", "Zn", "Zn", "O", "O", "O", "O", "O", "O", "O", "Zn", "Zn", "Zn", "Zn", "Zn", "Zn", "Zn", "O", "O", "O", "O", "O", "O", "O", "Zn", "Zn", "Zn", "Zn", "Zn", "Zn", "Zn", "O", "O", "O", "O", "O", "O", "O", "Zn", "Zn", "Zn", "Zn", "Zn", "Zn", "Zn", "O", "O", "O", "O", "O", "O", "O", "Zn", "Zn", "Zn", "Zn", "Zn", "Zn", "Zn", "Zn", "Zn", "Zn", "Zn", "O", "O", "O", "O", "O", "O", "Zn", "O", "Zn", "Zn", "Ca", "O", "Ca", "O", "O", "Ca", "O", "Ge", "Ca", "Ge", "O", "O", "Ca", "Ge", "Ca", "Ca", "Ca", "Ge", "Ge", "Ge", "Ge", "Ge", "Ca", "Ca", "Ca", "Ca", "Ge", "Ge", "Ge", "Ge", "Ca", "Ca"], "cartesian_positions_angstrom": [[-10.997, -0.606, -17.503], [-5.226, 3.982, -16.688], [-7.878, -0.378, -16.065], [-2.124, 3.908, -15.507], [-5.676, 4.048, -14.264], [-10.672, -0.584, -14.968], [-1.756, 4.462, -13.426], [-1.607, 0.844, -12.633], [-6.682, 1.664, -12.562], [-11.183, 0.965, -12.48], [-3.502, 3.779, -12.305], [-1.645, 2.7, -11.023], [-0.066, 5.553, -10.993], [-3.204, -0.051, -10.901], [-7.981, 2.783, -10.898], [-6.499, 0.193, -10.802], [-4.877, 2.824, -10.75], [-9.799, 0.065, -10.873], [-8.115, -0.903, -10.373], [-5.023, -0.852, -10.096], [-9.591, 1.929, -10.172], [-3.306, 1.768, -10.09], [-11.276, -1.028, -10.147], [-1.608, 4.59, -10.089], [-6.477, 1.974, -9.863], [-8.103, -0.927, -8.304], [-4.874, -0.919, -8.157], [-3.232, 1.852, -8.161], [-9.714, 1.894, -8.22], [-11.338, -0.962, -8.213], [-1.62, 4.642, -8.173], [-6.481, 1.896, -7.976], [-9.697, 0.006, -7.589], [-3.241, -0.02, -7.496], [0.006, 5.592, -7.513], [-1.599, 2.769, -7.503], [-6.535, -0.029, -7.497], [-8.144, 2.878, -7.496], [-4.817, 2.832, -7.461], [-9.719, 0.003, -5.605], [-6.491, -0.005, -5.534], [-8.116, 2.82, -5.536], [-3.235, -0.005, -5.541], [-4.844, 2.811, -5.509], [-0.002, -0.003, -5.555], [-1.609, 2.797, -5.548], [0.018, 1.868, -4.908], [-8.117, -0.923, -4.895], [-9.721, 1.857, -4.906], [-4.866, -0.924, -4.893], [-6.487, 1.877, -4.913], [-1.616, 4.668, -4.9], [-3.227, 1.864, -4.893], [0.0, 1.87, -2.929], [-8.097, -0.935, -2.929], [-9.716, 1.87, -2.929], [-4.858, -0.935, -2.929], [-6.478, 1.87, -2.929], [-1.619, 4.675, -2.929], [-3.239, 1.87, -2.929], [-9.716, 0.0, -2.296], [-6.478, 0.0, -2.296], [-8.097, 2.805, -2.296], [-3.239, 0.0, -2.296], [-4.858, 2.805, -2.296], [0.0, 0.0, -2.296], [-1.619, 2.805, -2.296], [-9.716, 0.0, -0.316], [-6.478, 0.0, -0.316], [-8.097, 2.805, -0.316], [-3.239, 0.0, -0.316], [-4.858, 2.805, -0.316], [0.0, 0.0, -0.316], [-1.619, 2.805, -0.316], [0.0, 1.87, 0.316], [-8.097, -0.935, 0.316], [-9.716, 1.87, 0.316], [-4.858, -0.935, 0.316], [-6.478, 1.87, 0.316], [-1.619, 4.675, 0.316], [-3.239, 1.87, 0.316], [0.0, 1.87, 2.296], [-8.097, -0.935, 2.296], [-9.716, 1.87, 2.296], [-4.858, -0.935, 2.296], [-6.478, 1.87, 2.296], [-1.619, 4.675, 2.296], [-3.239, 1.87, 2.296], [-9.716, 0.0, 2.929], [-6.478, 0.0, 2.929], [-8.097, 2.805, 2.929], [-3.239, 0.0, 2.929], [-4.858, 2.805, 2.929], [0.0, 0.0, 2.929], [-1.619, 2.805, 2.929], [-9.67, -0.04, 5.045], [-6.398, 0.038, 4.907], [-8.101, 2.876, 4.825], [-3.287, -0.043, 4.968], [-4.842, 2.83, 4.896], [-0.059, -0.04, 5.06], [-1.657, 2.772, 4.963], [-0.032, 1.884, 5.438], [-7.904, -0.954, 5.555], [-9.632, 1.907, 5.371], [-4.903, -0.98, 5.69], [-6.425, 1.888, 5.655], [-1.741, 4.613, 5.554], [-3.324, 1.826, 5.552], [-9.579, 0.025, 7.444], [-3.358, 0.01, 8.284], [-11.318, 2.701, 7.503], [-7.686, 2.614, 7.562], [-3.309, 1.818, 7.547], [-9.597, 1.914, 7.461], [-8.018, -1.01, 7.671], [-4.921, -0.987, 7.73], [-11.224, -0.979, 7.751], [-1.634, 4.595, 7.898], [-1.671, 2.605, 8.157], [-6.549, 1.821, 8.924], [-6.511, -0.106, 8.56], [-4.879, 2.734, 8.377], [-10.546, -1.153, 10.166], [-1.402, 2.358, 10.191], [-1.3, 4.608, 10.36], [-6.479, -0.444, 10.618], [-4.248, 2.777, 10.339], [-6.471, 1.867, 11.069], [-10.759, -3.07, 11.024], [-2.922, 1.828, 11.174], [-4.572, -1.02, 11.581], [-7.839, -0.859, 11.834], [-3.172, 0.209, 10.295], [-8.068, 0.876, 12.436], [-9.656, 2.472, 12.893], [-6.442, 3.413, 13.718], [-3.619, 1.82, 14.267], [-1.334, 3.92, 14.595], [-7.259, 0.664, 14.529], [-9.948, -0.403, 15.506], [-4.494, -0.846, 14.574], [-0.572, 0.996, 14.823], [-9.291, -0.353, 18.039], [-3.7, 3.713, 16.764], [-6.689, 3.847, 16.733], [-1.003, 2.38, 17.644], [-10.096, 2.374, 17.015], [-4.308, 0.9, 17.985], [-7.334, 1.183, 17.648], [-1.707, -0.366, 17.205], [-4.314, 0.705, 21.103], [1.387, 4.924, 20.679], [-1.679, 5.041, 20.512], [-7.366, 0.543, 20.614]]}}], "notes_on_the_results": {"notes": ["in cells 1, 2 and 3 one or more of the contact's atoms have at least four O neighbours, as in their oxide, which the mixed layer's thickness can miss; the barrier is that of this reacted interface", "in cells 1, 2 and 3 the two interfaces together hold much more O than the semiconductor's formula gives, as the search could add and remove atoms; a real contact with less O to draw on could have another barrier", "at electron barriers under 0.37 eV the Fermi level is inside r²SCAN's own conduction band, whose electrons may hold the barrier up", "in all of its cells the two crystals have mixed, so the interface isn't abrupt: the barrier there is that of the mixed layer found, and not of the contact's own crystal and face, and the interface energy includes the heat of that reaction, as far as this thin cell and short search let it go", "the search could add or remove atoms at the chemical potentials given, as if from a reservoir, and the interface energy includes what that gained; had the two crystals been their only source, with pure elements left over, the same cells would give 0.26 J/m², or less if those elements reacted in turn"]}, "run_times": ["structure search with the learned potential PET-MAD, 3 runs (155 to 181 atoms): 684 to 1,089 s each on 16 vCPUs (AMD EPYC).", "r²SCAN relaxation in our DFT code, 3 runs (155 to 181 atoms): 421 to 855 s each on 16 vCPUs (AMD EPYC).", "r²SCAN single point in our DFT code (176 atoms): 847 s on 16 vCPUs (AMD EPYC).", "r²SCAN single point in our DFT code, 2 runs (155 to 181 atoms): 113 to 271 s each on 16 vCPUs (AMD EPYC)."]}